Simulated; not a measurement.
{"formula": "MgGa4O7", "space_group": "C2/c", "property": "point defect", "of": {"defect": "Li on Mg's site"}, "method": {"name": "HSE06 supercell at one k-point, with the atoms held where r²SCAN left them after a search in PBEsol, and corrected for its size", "program": "VASP 6.6.1, with our DFT code for the band gap and the permittivities, and pydefect 0.10.1 for the correction", "known_error": "Only two deep acceptors' levels were checked, which were 0.06 and 0.13 eV deeper than measured; it binds localised holes less deeply than our study in r²SCAN, by up to 2 eV in the widest gaps."}, "notes": ["Charges from +1 to −1 were calculated, in a supercell of 96 atoms whose images lie 10.4 Å apart. There, at one mean-value k-point, away from Γ, VASP relaxed nine defect structures with PBEsol, and then, with r²SCAN, the best at each charge that the defect held. A relaxation stops, often at its first step in the second functional, once it is predicted to gain under 4 meV more in the first or 8 meV in the second, and that gain is counted. One that runs out of steps may have up to 50 meV left. The size correction (after Kumagai and Oba) uses a static permittivity of 6 to 26 by axis.", "The remaining notes are on the crystal's structure and ground state.", "The gap in r²SCAN is typically 20 to 30% too narrow, by our tests."], "caution": "Some of these results are doubtful; see the notes after them.", "values": {"stable_charges": null, "transition_levels": null}, "structure": {"cell": {"a": 12.581, "b": 8.856, "c": 5.471, "beta": 104.97}, "sites": [["Mg", "4e", 0, 0.2194, 0.25], ["Ga", "8f", 0.1212, 0.4359, 0.7133], ["Ga", "8f", 0.1465, 0.0836, 0.8319], ["O", "4e", 0, 0.4541, 0.25], ["O", "8f", 0.1014, 0.2414, 0.6141], ["O", "8f", 0.1053, 0.0849, 0.1302], ["O", "8f", 0.1994, 0.4364, 0.0553]], "relaxed_in": "r²SCAN", "starting_structure": "a guess, made by putting other elements into another crystal's structure, and relaxing or resizing it with learned potentials"}, "ground_state": {"method": "r²SCAN", "program": "our DFT code", "energy_above_hull_meV_per_atom": 41, "magnetic_order": "none"}, "notes_on_the_results": {"notes": ["VASP then ran HSE06 on three of the defect's structures and on the perfect cell, with the atoms held. Those are the states that were stable in r²SCAN or might become so, and the hybrid hasn't tested any other charge. The valence-band top is the perfect cell's highest level, moved by r²SCAN's step from its k-point to the true top, and the gap of 4.5 eV is HSE06's by our DFT code.", "Its levels in HSE06 aren't settled, since not every run finished soundly.", "Counting from the valence-band top, the study from r²SCAN's energies, in the same gap, has (0/−1) at 1.64 eV. That study's energy at a charge of 0 isn't plain r²SCAN's, whose self-interaction tends to spread a carrier. The trapped hole's energy is taken from its orbital, as calculated in the same structure without that carrier.", "These further numbers aren't settled. By HSE06's own states, at 0 and −1, (0/−1) lies 1.11 eV above the valence-band top."]}, "run_times": {"this_property": ["Our DFT code, r²SCAN single point (24 atoms, 36 k-points): 10 s on 4 vCPUs (Intel Xeon).", "Our DFT code, HSE06 single point with band energies (24 atoms, 30 k-points, bands at 2 k-points): 93 s on 16 vCPUs (Intel Xeon).", "Our DFT code, r²SCAN single point with band energies (24 atoms, 64 k-points, bands at 4 k-points): 21 s on 4 vCPUs (Intel Xeon).", "Our DFT code, r²SCAN DFPT Γ-point phonons, permittivity and Born charges with their ground state (24 atoms, 36 k-points, further k-points of its own for the field's response): 65 s on 16 vCPUs (AMD EPYC).", "pydefect, finite-size charge corrections, 19 runs: 2 to 6 s each on 4 vCPUs (AMD EPYC), summing to 54 s.", "Its runs, timed or not, include those on the perfect crystal, and the semilocal search for the defect's structures."]}}